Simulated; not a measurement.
{"formula": "CeTe3", "space_group": "Cmcm", "property": "sound speeds, the Debye temperature, and rough estimates of the thermal conductivity", "method": {"name": "Christoffel's equation for sound, starting from the crystal as relaxed in PBE", "program": "dft", "in_general": "The elastic constants, from strained cells in the ground state's own method, give the speeds and the Debye temperature. Cahill's model gives the conductivity of a glass, and Slack's formula a rough one for the crystal, with no scattering calculated and the anharmonicity guessed from Poisson's ratio. In our test on 51 measured crystals, with r²SCAN's elastic constants, Slack's was typically off by a factor of 2.6, either way. The ground state's own program gives the stresses. Our own scripts fit the elastic constants to them, and apply the published formulas.", "caveats": ["The ground state's runs didn't search the filling of the open d or f shell, so a state of lower energy, perhaps with a gap, may have been missed."]}, "structure": {"cell": {"a": 4.417, "b": 27.145, "c": 4.429}, "sites": [["Ce", "4c", 0, 0.1722, 0.25], ["Te", "4c", 0, 0.2938, 0.25], ["Te", "4c", 0, 0.581, 0.25], ["Te", "4c", 0, 0.919, 0.25]], "relaxed_in": "PBE", "starting_structure": "a calculated one from the Materials Project"}, "values": {"longitudinal_sound_speed_of_a_polycrystal_in_km/s": null, "shear_sound_speed_of_a_polycrystal_in_km/s": null, "Debye_mean_of_the_sound_speeds_in_km/s": null, "highest_sound_speed_in_any_direction_in_km/s": null, "lowest_sound_speed_in_any_direction_in_km/s": null, "acoustic_impedance_of_a_polycrystal_in_MRayl": null, "Debye_temperature_from_the_elastic_constants_in_K": null, "least_lattice_thermal_conductivity_at_300_K_by_Cahill's_model_in_W/(m_K)": null, "lattice_thermal_conductivity_at_300_K_by_Slack's_formula_in_W/(m_K)": null}, "notes_on_the_results": {"notes": ["Sound, from the elastic constants by the DFT code's PBE: not settled. A strained cell lies 4.4 meV per atom higher than it would if its stress were linear in the strain, so the stresses give no reliable elastic constants. That can happen where a strain lets an open shell's orbitals or spins settle into another state, or where the crystal is near an instability."]}, "run_times": {"this_calculation": ["PBE relaxation in a fixed cell for the elastic constants, 7 runs (8 atoms, 14×14×14 k-mesh, spin-polarised): from 12 min (3 steps) to 98 min (4 steps) on 16 vCPUs, summing to 5.1 h.", "PBE relaxation in a fixed cell for the elastic constants, with its SCF unconverged (8 atoms, 14×14×14 k-mesh, spin-polarised, 1 step): 34 min on 16 vCPUs (AMD EPYC).", "PBE single point for the elastic constants (8 atoms, 14×14×14 k-mesh, spin-polarised): 18 min on 16 vCPUs (Intel Xeon).", "Together these used 96 vCPU-hours."]}}